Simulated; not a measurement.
{"reaction": "WEt5 → WHEt4 + C2H4", "what": "β-Hydride elimination from Et in pentaethyltungsten, in the gas", "ligands": {"Et": "ethyl"}, "about": "Each species is calculated as one uncharged molecule in vacuum, in its lowest form found, whatever its form in a real solid, liquid or vapour. Molecules are chosen to fill series, and some have never been made.", "series": ["β-Hydride elimination from Et in MEt5, in the gas", "β-Hydride elimination from X in WX5, in the gas"], "method": {"program": "The DFT code, in Gaussian basis sets, with all electrons and scalar relativity (X2C).", "structures": "Shapes, conformers and spins were searched with the learned potential OrbMol-v2. The lowest few of each spin were then relaxed in PBE0-D3(BJ), which also gave the harmonic vibrations. That used x2c-TZVPPall on C and H, and the energies' basis on other atoms.", "energies": "Single points on those structures, each with a search for lower electronic states, in x2c-TZVPPall (quadruple zeta from K on) with added diffuse functions, and with no counterpoise correction. Open shells are unrestricted, and so is a singlet where that lowers it. Each species has the spin that is lowest in ωB97M-V, which is the main method. ωB97M(2) is a double hybrid. Its second-order term can fail badly for a partly filled d shell, above all in the first row.", "thermal_terms": "An ideal gas at 1 bar, of rigid rotors with PBE0-D3(BJ)'s unscaled harmonic vibrations. The entropy of modes under about 100 cm⁻¹ is damped by Grimme's formula. Only one conformer counts, so entropies and free energies of floppy molecules are rough. All the methods share these terms, and the spin–orbit shift.", "charges_and_bond_orders": "Intrinsic charges and spin populations come from the DFT code's own form of intrinsic atomic orbitals, and bond orders are Wiberg–Mayer indices in similar orbitals.", "spin_orbit_coupling": "Its shift is that of self-consistent two-component PBE0, in a triple-zeta basis with spin–orbit core potentials on heavy atoms. A light degenerate radical has its first-order lowering instead, and a free F, Cl or Br atom has its hydride's shift plus that lowering (an atom's from the DFT code's built-in PBE atom)."}, "check_against_measurements": "This kind of step is unchecked, as the check had no such case. On 16 measured enthalpies of reductive elimination (of H2, CH4, SiH4 or a halogen, mostly from groups 13 and 14), ωB97M-V is off by a mean of 11 kJ/mol (3.7%), and passes the marks that were set beforehand.", "check_of_the_search": "Of 139 random reactions that were searched again, with 2.5 times the effort and other random starts, 0 of 263 species and 2 of 32 saddles came out over 4 kJ/mol lower. The largest fall in a barrier was 41 kJ/mol (13%). The reaction enthalpies moved by a mean of 0.1 kJ/mol (0.04%). That leaves out 1 whose repeat hadn't ended.", "products_less_reactants": {"enthalpy_at_298_K_kJ_per_mol": {"ωB97M-V": 83.1, "PBE0-D3(BJ)": 102.4, "r²SCAN-D4": 94.3, "ωB97M(2)": 87.9}, "agreement": "The 4 values agree on its sign. They span 19 kJ/mol, or 23% of ωB97M-V's.", "no_value": {"CCSD(T)": "A run failed, or lacked memory."}, "its_parts_kJ_per_mol": {"ωB97M-V electronic energy": 97.6, "spin–orbit shift": 0.6, "PBE0-D3(BJ) zero-point energy": -16.2, "heating to 298 K": 1.1}, "PBE0-D3(BJ)_entropy_at_298_K_J_per_mol_K": 153, "ωB97M-V_Gibbs_energy_at_1_bar_kJ_per_mol": {"298 K": 38, "500 K": 5, "700 K": -27}, "D3(BJ)_dispersion's_part_of_PBE0's_value_kJ_per_mol": 21.0}, "barrier": {"path": "One step, in the reactant's spin, in which a hydrogen moves from the ligand's β carbon to the centre, through a four-membered ring. No other mechanism was searched, and one may be faster.", "search": "It's the lowest found in 48 tries with the learned potential OrbMol-v2, refined in PBE0-D3(BJ). It was followed downhill to both sides in PBE0-D3(BJ) too. ", "check_against_measurements": "This reaction counts as unchecked, as the check had too few cases like it. A check on 9 measured activation energies (of β-hydride elimination from alkyls of B, Al and Ga, and of the decay of SiH4, Si2H6 and GeH4) missed its marks, as only 5 gave a saddle in PBE0. With ωB97M-V added for such saddles, 9 of the same cases give one, and ωB97M-V is off by a mean of 10 kJ/mol (6.3%), and most on Si2H6, whose saddle lies under its products. Its changes between like molecules are 83% off, and too few are clear for a verdict.", "from_the_separate_reactants_to_the_saddle_without_tunnelling": {"enthalpy_at_298_K_kJ_per_mol": {"ωB97M-V": 87.2, "PBE0-D3(BJ)": 97.3, "r²SCAN-D4": 87.5, "ωB97M(2)": 88.1}, "agreement": "The 4 values agree on its sign. They span 10 kJ/mol, or 12% of ωB97M-V's.", "no_value": {"CCSD(T)": "A run failed, or lacked memory."}, "its_parts_kJ_per_mol": {"ωB97M-V electronic energy": 97.3, "spin–orbit shift": 0.0, "PBE0-D3(BJ) zero-point energy": -8.6, "heating to 298 K": -1.6}, "PBE0-D3(BJ)_entropy_at_298_K_J_per_mol_K": -14, "ωB97M-V_Gibbs_energy_at_1_bar_kJ_per_mol": {"298 K": 91, "500 K": 93, "700 K": 95}, "D3(BJ)_dispersion's_part_of_PBE0's_value_kJ_per_mol": 2.8}, "saddle_in_PBE0-D3(BJ)": {"imaginary_wavenumber_cm⁻¹": 160, "breaking": [{"bond": "C–H", "length_Å": 1.996, "order": 0.13}, {"bond": "W–C", "length_Å": 2.493, "order": 0.36}], "forming": [{"bond": "W–H", "length_Å": 1.684, "order": 0.73}], "moving_hydrogen's_intrinsic_charge_e": -0.07, "centre's_intrinsic_charge_e": 1.19, "atoms_Å": "W 0.000 0.000 0.000; C 2.282 -0.817 -0.851; C 2.253 -0.937 0.509; H 1.134 0.812 -0.945; H 2.883 -0.064 -1.339; H 1.904 -1.606 -1.491; H 2.800 -0.232 1.120; H 1.973 -1.864 0.986; C -0.592 -2.444 1.804; C -0.321 -2.071 0.352; H -0.911 -3.486 1.903; H 0.300 -2.322 2.425; H -1.377 -1.824 2.243; H 0.401 -2.758 -0.098; H -1.251 -2.170 -0.234; C 0.772 1.049 2.773; C 0.856 1.467 1.307; H 1.202 1.810 3.433; H -0.255 0.887 3.103; H 1.323 0.122 2.963; H 1.883 1.746 1.062; H 0.251 2.369 1.142; C -3.215 -0.042 0.230; C -1.929 0.622 0.707; H -3.198 -1.124 0.391; H -3.383 0.123 -0.837; H -4.096 0.342 0.753; H -1.999 1.707 0.556; H -1.853 0.501 1.799; C 0.070 0.252 -3.200; C -0.753 0.435 -1.939; H -0.526 0.427 -4.101; H 0.472 -0.761 -3.276; H 0.917 0.941 -3.223; H -1.161 1.453 -1.892; H -1.632 -0.228 -1.967"}}, "rates": {"method": "Transition-state theory for this one path, with no tunnelling or recrossing. It's capped where the step or its reverse would outrun the collisions of hard spheres 5 Å across. It's the forward rate alone, in the high-pressure limit, so a small molecule at a reactor's pressure can be far slower, and a surface far faster. The rates aren't checked against measurements, and an error of 10 kJ/mol changes one 8-fold at 300 °C. The methods share their entropies, whose error can be tenfold too, and isn't in the spread.", "200 °C": {"log10_of_the_rate_per_s": {"ωB97M-V": 2.7, "PBE0-D3(BJ)": 1.6, "r²SCAN-D4": 2.7, "ωB97M(2)": 2.6}, "spread_across_methods_in_powers_of_ten": 1.1, "in_ωB97M-V": {"set_by": "the saddle", "ΔH_kJ_per_mol": 87, "log10_of_the_prefactor_of_exp(−ΔH/RT)_per_s": 12.3}}, "300 °C": {"log10_of_the_rate_per_s": {"ωB97M-V": 4.5, "PBE0-D3(BJ)": 3.6, "r²SCAN-D4": 4.5, "ωB97M(2)": 4.4}, "spread_across_methods_in_powers_of_ten": 0.9, "in_ωB97M-V": {"set_by": "the saddle", "ΔH_kJ_per_mol": 87, "log10_of_the_prefactor_of_exp(−ΔH/RT)_per_s": 12.4}}, "400 °C": {"log10_of_the_rate_per_s": {"ωB97M-V": 5.8, "PBE0-D3(BJ)": 5.0, "r²SCAN-D4": 5.8, "ωB97M(2)": 5.7}, "spread_across_methods_in_powers_of_ten": 0.8, "in_ωB97M-V": {"set_by": "the saddle", "ΔH_kJ_per_mol": 86, "log10_of_the_prefactor_of_exp(−ΔH/RT)_per_s": 12.5}}}, "species": [{"species": "WEt5", "name": "pentaethyltungsten", "formula": "C10H25W", "spin": "doublet", "⟨S²⟩_in_ωB97M-V": 0.757, "starts_relaxed": {"by the learned potential": 40, "by DFT, until clearly higher": 3}, "in_PBE0-D3(BJ)": {"bonds_to_the_centre": [{"ligand": "Et", "count": 1, "distances_Å": {"W–C": 2.153}, "bond_order": 0.85, "relaxed_force_constant_N_per_m": 209, "ligand's_intrinsic_charge_e": -0.18}, {"ligand": "Et", "count": 4, "distances_Å": {"W–C": 2.123}, "bond_order": 0.89, "relaxed_force_constant_N_per_m": 204, "ligand's_intrinsic_charge_e": -0.25}], "angles_degrees": {"C–W–C": [78, 86, 87, 103, 109, 110, 124, 132, 141]}, "centre's_charge_e": {"intrinsic": 1.25, "Bader": 1.89}, "centre's_intrinsic_spin_population": 1.07, "dipole_moment_D": 1.43, "highest_filled_level_eV": -4.95, "orbital_gap_eV": 3.78, "zero_point_energy_kJ_per_mol": 847.6, "entropy_at_298_K_J_per_mol_K": 580, "strongest_harmonic_infrared_bands_[cm⁻¹,km/mol]": [[2942, 54], [3031, 180], [3079, 58], [3096, 57], [3116, 65]], "atoms_Å": "W 0.000 0.000 0.000; C 2.451 -0.513 -0.771; C 1.902 -0.807 0.606; H 1.708 0.027 -1.415; H 3.311 0.158 -0.761; H 2.696 -1.410 -1.339; H 2.420 -0.255 1.387; H 1.926 -1.868 0.845; C -0.678 -2.809 1.350; C -0.394 -2.086 0.048; H -0.889 -3.872 1.194; H 0.181 -2.748 2.024; H -1.533 -2.381 1.876; H 0.394 -2.617 -0.502; H -1.291 -2.096 -0.598; C 0.673 1.482 2.746; C 0.757 1.559 1.232; H 1.101 2.367 3.227; H -0.358 1.391 3.090; H 1.222 0.615 3.123; H 1.787 1.791 0.932; H 0.128 2.389 0.863; C -3.104 -0.338 0.448; C -1.835 0.271 1.037; H -3.076 -1.429 0.454; H -3.264 -0.027 -0.589; H -3.994 -0.035 1.009; H -1.977 1.354 1.159; H -1.676 -0.110 2.054; C -0.362 -0.170 -3.121; C -0.415 0.776 -1.928; H -0.747 0.301 -4.029; H -0.953 -1.072 -2.947; H 0.661 -0.491 -3.331; H 0.181 1.676 -2.121; H -1.448 1.126 -1.772"}}, {"species": "WHEt4", "name": "tetraethylhydridotungsten", "formula": "C8H21W", "spin": "doublet", "⟨S²⟩_in_ωB97M-V": 0.756, "starts_relaxed": {"by the learned potential": 44, "by DFT, until clearly higher": 2}, "in_PBE0-D3(BJ)": {"bonds_to_the_centre": [{"ligand": "H", "count": 1, "distances_Å": {"W–H": 1.677}, "bond_order": 0.84, "relaxed_force_constant_N_per_m": 238, "ligand's_intrinsic_charge_e": -0.1}, {"ligand": "Et", "count": 1, "distances_Å": {"W–C": 2.135}, "bond_order": 0.85, "relaxed_force_constant_N_per_m": 203, "ligand's_intrinsic_charge_e": -0.28}, {"ligand": "Et", "count": 2, "distances_Å": {"W–C": 2.12}, "bond_order": 0.86, "relaxed_force_constant_N_per_m": 223, "ligand's_intrinsic_charge_e": -0.2}, {"ligand": "Et", "count": 1, "distances_Å": {"W–C": 2.103}, "bond_order": 0.88, "relaxed_force_constant_N_per_m": 242, "ligand's_intrinsic_charge_e": -0.22}], "angles_degrees": {"C–W–C": [88, 95, 99, 111, 124, 142], "C–W–H": [72, 116, 118]}, "centre's_charge_e": {"intrinsic": 1.09, "Bader": 1.83}, "centre's_intrinsic_spin_population": 1.04, "dipole_moment_D": 2.03, "highest_filled_level_eV": -5.11, "orbital_gap_eV": 3.75, "zero_point_energy_kJ_per_mol": 697.2, "entropy_at_298_K_J_per_mol_K": 514, "strongest_harmonic_infrared_bands_[cm⁻¹,km/mol]": [[2028, 79], [2776, 42], [3027, 129], [3084, 87], [3108, 58]], "atoms_Å": "W 0.000 0.000 0.000; H 1.202 1.084 0.440; C -0.252 1.632 2.738; C -0.838 1.426 1.350; H -0.833 2.347 3.330; H 0.771 2.012 2.678; H -0.218 0.701 3.309; H -0.936 2.395 0.847; H -1.870 1.041 1.440; C 1.079 -1.648 -1.707; C 1.676 -0.333 -1.255; H 1.007 -1.757 -2.790; H 1.593 -2.512 -1.287; H 0.014 -1.765 -1.374; H 1.739 0.413 -2.052; H 2.661 -0.439 -0.805; C 1.034 -1.452 1.853; C -0.344 -1.654 1.253; H 1.744 -2.219 1.548; H 1.027 -1.373 2.940; H 1.498 -0.475 1.532; H -0.478 -2.633 0.793; H -1.150 -1.475 1.966; C -1.569 0.023 -2.799; C -1.371 0.700 -1.448; H -1.958 -0.993 -2.690; H -2.280 0.569 -3.426; H -0.635 -0.047 -3.359; H -0.971 1.719 -1.595; H -2.341 0.860 -0.959"}}, {"species": "C2H4", "name": "ethylene", "formula": "C2H4", "smiles": "C=C", "spin": "singlet"}], "run_times": ["search over shapes, conformers and spins, with the learned potential OrbMol-v2, 3 runs (6 to 36 atoms): 14 to 481 s each on 4 vCPUs (AMD EPYC, Intel Xeon).", "PBE0-D3(BJ) relaxations and vibrations, in the DFT code, 2 runs (30 to 36 atoms): 658 to 1,091 s each on 16 vCPUs (AMD EPYC).", "single points in four functionals, with PBE0's charges and bond orders, in the DFT code, 3 runs (30 to 36 atoms): 319 to 479 s each on 16 vCPUs (AMD EPYC).", "PBE0-D3(BJ) relaxations and vibrations, in the DFT code (6 atoms): 10 s on 4 vCPUs (AMD EPYC).", "single points in four functionals, with PBE0's charges and bond orders, in the DFT code (6 atoms): 17 s on 4 vCPUs (AMD EPYC).", "PBE0 single points without and with spin–orbit coupling, in the DFT code, 2 runs (36 atoms): 142 to 212 s each on 16 vCPUs (AMD EPYC).", "CCSD(T), not tried on CPUs once it had given no value on a GPU, 2 runs: 2 s each on 4 vCPUs (AMD EPYC).", "PBE0 single points without and with spin–orbit coupling, in the DFT code (30 atoms): 284 s on 8 vCPUs (Intel Xeon).", "CCSD(T) in a triple-zeta basis, and MP2 in a quadruple-zeta one, in the DFT code (30 atoms): 148 s on one H200.", "PBE0 single points without and with spin–orbit coupling, in the DFT code (6 atoms): 3 s on 4 vCPUs (AMD EPYC).", "CCSD(T) in a triple-zeta basis, and MP2 in a quadruple-zeta one, in the DFT code (6 atoms): 5 s on 4 vCPUs (AMD EPYC).", "search for the saddle point, with the learned potential OrbMol-v2 (36 atoms): 937 s on 4 vCPUs (Intel Xeon).", "PBE0-D3(BJ) saddle search and vibrations, in the DFT code (36 atoms): 1,817 s on 16 vCPUs (AMD EPYC)."]}